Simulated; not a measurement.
{"formula": "C6H14N2O10", "space_group": "P-1", "property": "Bader charges", "method": {"name": "r²SCAN+rVV10, with Bader's analysis of the density", "program": "our DFT code", "known_error": "In our tests on over 100 crystals, our DFT code's and VASP's mean charges of an element differed by 0.01 e in the median, and by about 0.3 e at most, in perchlorates, where our DFT code's match a calculation with all the electrons."}, "notes": ["Sites are numbered by element in the order of the structure's list, and are given only where an element's atoms differ by 0.05 e or more.", "A Bader charge is not an oxidation state: in a salt it's usually smaller, and in an alloy it also counts how the atoms share the space.", "Our own script averages the atoms' charges, and gives any maximum of the density on a bond between two like atoms of a non-metal or metalloid to those atoms.", "The remaining notes are on the crystal's structure and ground state.", "In a crystal of molecules, the gap in r²SCAN+rVV10 was typically 35 to 45% narrower than by G₀W₀ in our tests."], "values": {"mean_charges_e": {"C": 0.45, "H": 0.41, "O": -0.93, "N": 0.45}, "charges_of_unlike_sites_e": {"C1": 0.22, "C2": 0.57, "C3": 0.55, "H1": 0.08, "H2": 0.65, "H3": 0.12, "H4": 0.08, "H5": 0.65, "H6": 0.64, "H7": 0.63, "O1": -1.21, "O2": -0.48, "O3": -0.5, "O4": -1.2, "O5": -1.25}, "mean_basin_volumes_Å3": {"C": 6.1, "H": 3.2, "O": 15.8, "N": 6.8}}, "structure": {"cell": {"a": 4.617, "b": 7.785, "c": 7.937, "alpha": 64.96, "beta": 86, "gamma": 86.76}, "sites": [["C", "2i", 0.0421, 0.3742, 0.1928], ["C", "2i", 0.0394, 0.4164, 0.8627], ["C", "2i", 0.0753, 0.7, 0.9366], ["H", "2i", 0.0661, 0.6321, 0.2281], ["H", "2i", 0.1611, 0.9692, 0.8476], ["H", "2i", 0.2771, 0.3536, 0.2023], ["H", "2i", 0.3118, 0.6862, 0.9335], ["H", "2i", 0.3435, 0.9928, 0.1602], ["H", "2i", 0.3929, 0.2826, 0.8254], ["H", "2i", 0.4842, 0.8761, 0.3457], ["O", "2i", 0.0136, 0.1085, 0.1157], ["O", "2i", 0.0486, 0.279, 0.5131], ["O", "2i", 0.3038, 0.8191, 0.5859], ["O", "2i", 0.3441, 0.3982, 0.8442], ["O", "2i", 0.4795, 0.083, 0.7879], ["N", "2i", 0.0792, 0.7325, 0.6108]], "relaxed_in": "r²SCAN+rVV10", "starting_structure": "a measured one from the Crystallography Open Database"}, "ground_state": {"method": "r²SCAN+rVV10", "program": "our DFT code", "energy_above_hull_meV_per_atom": 348, "magnetic_order": "none"}, "notes_on_the_results": {"notes": ["The remaining notes are on the crystal's structure and ground state.", "Its volume ends 5% smaller than in the measured structure from which it began. The calculation leaves out thermal and zero-point expansion."]}, "run_times": {"this_property": ["Our DFT code, r²SCAN+rVV10 single point with Bader charges (32 atoms, 160 k-points): 21 s on 16 vCPUs (Intel Xeon)."]}}